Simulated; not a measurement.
{"formula": "Sc12C5S", "space_group": "C2/m", "property": "relaxed structure and formation energy", "method": {"name": "r²SCAN", "program": "dft", "known_error": "On alloys and other crystals with few anions or none in our tests, it missed measured formation enthalpies by 0.05 eV per atom and volumes by 1.5% on average. Its competing phases and elements may have used any of our builds. Put on one zero, their energies agreed within 0.13 meV per atom in nine of ten, but about one magnetic run in fifty ended in another state."}, "notes": ["A learned potential took the relaxation's first steps, and DFT finished it. No distortion of lower symmetry was looked for, except any that an order of spins or orbitals brings, so the crystal may be unstable against one.", "The hull is built from a list of measured and predicted phases of these elements, in the same method. Most of those were relaxed by a learned potential and then loosely by DFT, which in a few left the potential's cell as it was.", "In our tests the cohesive energies of 22 transition metals missed by 0.4 eV per atom on average, and a compound carries its elements' errors in proportion.", "The states at the Fermi level are averaged over about 0.1 eV.", "A label such as Sc1 counts that element's sites, in the structure's order.", "The formation energy is relative to hcp Sc (ferromagnetic in r²SCAN, unlike the real metal; the moments lower that metal by about 40 meV per Sc atom), graphite and orthorhombic S₈.", "Our list of phases has no other structure of this formula, so none was compared."], "caution": "Some of these results are doubtful; see the notes after them.", "values": {"formation_energy_eV_per_atom": -0.705, "energy_above_hull_meV_per_atom": 29, "cohesive_energy_eV_per_atom": 5.67, "band_gap_eV": 0.0, "states_at_fermi_level_per_eV_per_atom": 0.42, "unenhanced_sommerfeld_coefficient_mJ_per_K2_per_mol_of_atoms": 0.98, "density_g_per_cm3": 3.19, "volume_Å3_per_atom": 18.28, "magnetic_order": "ferrimagnetic", "kind_of_order_is_decided_in_this_method": false, "net_moment_μB_per_formula_unit": 0.62, "dimensions_of_bonding": 3, "is_polar": false, "nearest_neighbours_Å": {"Sc–C": 2.29, "Sc–S": 2.51}, "neighbours": {"Sc1 and Sc3": "2 C at 2.29 Å, 1 S at 2.51 Å and 12 Sc at 3.09 to 3.69 Å", "Sc2 and Sc4": "3 C at 2.29 to 2.30 Å and 12 Sc at 3.11 to 3.65 Å", "C1, C2 and C3": "6 Sc at 2.29 to 2.30 Å [CSc₆ octahedron, angles 85 to 96°]", "S": "6 Sc at 2.51 Å [SSc₆ octahedron, angles 85 to 95°]"}, "lowest_mixture_of_other_formulas": [{"formula": "Sc2C", "space_group": "R-3m", "share_of_atoms": 0.583, "formation_energy_eV_per_atom": -0.579, "structure_is_by_analogy": true}, {"formula": "Sc6C3S2", "space_group": "C2/m", "share_of_atoms": 0.306, "formation_energy_eV_per_atom": -1.3, "structure_is_from": "Alexandria"}, {"formula": "Sc", "share_of_atoms": 0.111}], "energy_above_that_mixture_meV_per_atom": 29}, "structure": {"cell": {"a": 5.848, "b": 10.13, "c": 11.281, "beta": 99.97}, "sites": [["Sc", "4i", 0.0962, 0, 0.3808], ["Sc", "4i", 0.2957, 0, 0.8909], ["Sc", "8j", 0.1422, 0.318, 0.3808], ["Sc", "8j", 0.2026, 0.1673, 0.1094], ["C", "2a", 0, 0, 0], ["C", "4g", 0, 0.3335, 0], ["C", "4h", 0, 0.1667, 0.5], ["S", "2d", 0, 0.5, 0.5]], "relaxed_in": "r²SCAN", "before_relaxation": {"source": "a calculated one from the Alexandria database", "space_group": "C2/m", "cell": {"a": 5.847, "b": 10.126, "c": 11.328, "beta": 99.88}, "sites": [["Sc", "4i", 0.0967, 0, 0.3819], ["Sc", "4i", 0.2958, 0, 0.891], ["Sc", "8j", 0.1428, 0.318, 0.3819], ["Sc", "8j", 0.2023, 0.1674, 0.1093], ["C", "2a", 0, 0, 0], ["C", "4g", 0, 0.3335, 0], ["C", "4h", 0, 0.1667, 0.5], ["S", "2d", 0, 0.5, 0.5]]}}, "notes_on_the_results": {"notes": ["Through their 2 C and 1 S, Sc1 and Sc3 each share edges with 3 Sc, and corners with 9 Sc (Sc–C/S–Sc 90 to 180°). Through their 3 C, Sc2 and Sc4 each share edges with 3 Sc, and corners with 9 Sc (Sc–C–Sc 94 to 180°).", "The relaxed crystal is itself among the listed phases, one from Alexandria.", "The magnetic order is undecided, since a rougher run with opposed spins, which are slight within the atomic spheres, ended near or below parallel spins and wasn't followed up. DFT often gives a metal weak moments that the real one lacks, so this one's may not be real."]}, "run_times": {"relaxation_and_ground_state": ["The learned potential PET-MAD, first guess at the structure, which DFT may not use (18 atoms): 12 s on 4 vCPUs (AMD EPYC).", "r²SCAN single point, 3 runs (18 atoms): from 34 s (32 k-points, spin-polarised) to 5.8 min (300 k-points, spin-polarised) on 4 vCPUs (Intel Xeon), summing to 7.7 min.", "r²SCAN relaxation (18 atoms, 147 k-points, spin-polarised, 5 steps): 44 s on 16 vCPUs (AMD EPYC).", "r²SCAN relaxation (18 atoms, 147 k-points, 4 steps): 66 s on 4 vCPUs (Intel Xeon Platinum 8488C).", "r²SCAN single point, 9 runs (light settings): from 10 s (18 atoms, 144 k-points) to 2.1 min (36 atoms, 84 k-points, spin-polarised) on 16 vCPUs (AMD EPYC), summing to 6.3 min.", "r²SCAN single point with band energies (18 atoms, 300 k-points, bands at 234 k-points, spin-polarised): 6 s on one H100 GPU.", "Together these used 2.5 vCPU-hours and 6 s of an H100."]}}